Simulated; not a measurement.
{"formula": "YGaNpO6", "space_group": "P-31c", "property": "band gap", "method": {"name": "HSE06, without phonons or spin–orbit coupling", "program": "dft", "known_error": "We have no test on such magnets, and in our tests on four magnetic dioxides of actinides HSE06 missed the measured gap by 0.3 eV on average."}, "notes": ["Spin–orbit coupling, which is left out, splits a partly filled f shell, and may change this gap markedly.", "The remaining notes are on the crystal's structure and ground state.", "A partly filled 5f shell has several states in r²SCAN, and a calculation can end in one that is up to 0.1 eV per atom above the lowest, with another gap and another ranking of the magnetic orders.", "The ground state's moments on neptunium are the spins alone, without the orbital moments that spin–orbit coupling brings. The real moments on neptunium, and their order, may be quite different, or they may vanish.", "r²SCAN puts the filled 5f levels of neptunium too high and the empty ones too low, so the real gap may be much wider than r²SCAN's, as it was by 1.5 to 2 eV in our tests of three dioxides.", "r²SCAN can choose the wrong magnetic order, or give one to a crystal that really has none."], "caution": "The crystal's structure or ground state is in some doubt; see the notes after the results.", "structure": {"cell": {"a": 5.26, "c": 9.837}, "sites": [["Y", "2b", 0, 0, 0], ["Ga", "2c", "1/3", "2/3", 0.25], ["Np", "2d", "2/3", "1/3", 0.25], ["O", "12i", 0.01, 0.3567, 0.1379]], "relaxed_in": "r²SCAN", "starting_structure": "a calculated one from the Alexandria database"}, "values": {"band_gap_eV": 3.78, "gap_type": "direct", "valence_top_at": "Γ", "conduction_bottom_at": "Γ", "least_direct_gap_eV": 3.78, "band_gap_with_spin_orbit_eV": null}, "ground_state": {"method": "r²SCAN", "program": "dft", "energy_above_hull_meV_per_atom": 53, "band_gap_eV": 2.08, "band_gap_with_spin_orbit_eV": 1.85, "magnetic_order": "ferromagnetic", "kind_of_order_is_decided_in_this_method": false}, "notes_on_the_results": {"notes": ["Both edges belong to the majority spin.", "HSE06 with spin–orbit coupling isn't set up here for magnets. The change that the coupling makes in r²SCAN would leave a gap of 3.55 eV, but what it does to this partly filled shell there needn't hold in HSE06.", "The remaining notes are on the crystal's structure and ground state.", "The magnetic order is undecided, since the lowest states are too close to rank with confidence."]}, "run_times": {"this_property": ["HSE06 single point with band energies, 2 runs (18 atoms, 48 k-points, bands at 2 k-points, spin-polarised): 2.6 to 3.1 min each on 16 vCPUs (Intel Xeon).", "PBEsol+U single point, 2 runs (18 atoms, 12 k-points, spin-polarised): 10 to 12 s each on 4 vCPUs (Intel Xeon).", "PBEsol+U search for the lowest filling of the orbitals (18 atoms, 12 k-points, spin-polarised, light settings): 1.9 min on 4 vCPUs (Intel Xeon).", "Together these used 1.7 vCPU-hours."]}}